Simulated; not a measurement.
{"formula": "RbKLiAlF6", "space_group": "R-3m", "property": "refractive index and optical absorption", "method": {"name": "r²SCAN by independent particles, moved to HSE06's gap, without excitons, local fields, phonons or spin–orbit coupling", "program": "dft", "known_error": "In our tests on 54 crystals with direct gaps over 1.2 eV, it missed the refractive index measured below the gap by 3% on average, while Abbe numbers were about a quarter too high, and absorption near the edge was often only half the measured."}, "notes": ["The onsets rest on HSE06's gap, which is too narrow in such halides, and leave out excitons, which lower a real edge and so take back part of that error. In our tests on five, that gap lay from 1.5 eV under the measured edge of absorption to 0.3 above it.", "The remaining notes are on the crystal's structure and ground state.", "The gap of a halide in r²SCAN is typically 25 to 35% too narrow, by our tests."], "values": {"refractive_index_at_long_wavelengths": 1.42, "electronic_permittivity": 2.01, "refractive_index_at_589_nm": 1.42, "birefringence_at_long_wavelengths": 0.002, "birefringence_at_589_nm": 0.002, "abbe_number": 130, "onset_of_direct_absorption_at_1_per_μm_eV": 10.25, "onset_above_band_gap_eV": 0.4, "onset_of_direct_absorption_at_10_per_μm_eV": 10.77, "direct_absorption_at_589_nm_per_μm": 0, "efficiency_of_an_ideal_solar_cell_0.5_μm_thick_by_direct_absorption_percent": 0.0}, "structure": {"cell": {"a": 5.693, "c": 27.683}, "sites": [["Rb", "6c", 0, 0, 0.2176], ["K", "6c", 0, 0, 0.3718], ["Li", "6c", 0, 0, 0.0963], ["Al", "3a", 0, 0, 0], ["Al", "3b", 0, 0, 0.5], ["F", "18h", 0.1467, 0.8533, 0.9611], ["F", "18h", 0.1518, 0.8482, 0.5378]], "relaxed_in": "r²SCAN", "starting_structure": "a calculated one from the Open Quantum Materials Database"}, "ground_state": {"method": "r²SCAN", "program": "dft", "energy_above_hull_meV_per_atom": 4, "magnetic_order": "none"}, "notes_on_the_results": {"notes": ["Every transition is moved up by 1.31 eV, which makes the least direct gap 9.85 eV, as in HSE06. That is also its band gap.", "The transition across r²SCAN's least direct gap, at Γ, is forbidden or nearly so: its Kane energy 2|p|²/m is under 0.01 eV. The first transition at that point whose mean Kane energy is 1 eV or more lies 0.38 eV higher.", "Direct absorption that is under 1 per μm, but can still matter in a thick piece, begins at the least direct gap of 9.85 eV.", "The polarisations' onsets lie close together: their spread, from where one reaches 1 per μm to where all do, is 0.06 eV.", "Up to 17 eV, the mean ε₂, smoothed by 0.1 eV, has a peak of 2.2 at 13.7 eV."]}, "run_times": {"this_property": ["HSE06 single point with band energies (20 atoms, 25 k-points, bands at 3 k-points): 27 s on 16 vCPUs (Intel Xeon).", "r²SCAN single point with independent-particle optics (20 atoms, 64 k-points, 139 bands, k·p interpolation between the k-points): 83 s on 4 vCPUs (Intel Xeon).", "r²SCAN single point with independent-particle optics (20 atoms, 64 k-points, 1 k-point for the optics, 50 empty bands): 28 s on 4 vCPUs (Intel Xeon).", "Together these used 15 vCPU-minutes."]}}